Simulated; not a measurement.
{"material": "amorphous SiO₂/largely crystalline HfO₂ with an oxide layer of 75% Be and 25% In", "family": "dipole layers between amorphous silica and largely crystalline hafnia", "design": {"dopant": "In", "codopant": "Be", "share": 75}, "added_cations_1e14_per_cm2": {"Be": 5.44, "In": 1.81}, "method": "Learned potentials made this structure. NEP89 quenched the two films, and PET-MAD relaxed them, and then, with every mass set to 25 u, melted the middle of the stack at 5000 K, held it at 3200 K for 4.5 ps, cooled it to 1400 K in 9 ps and then to 100 K, and relaxed it. r²SCAN at 500 eV (PAW, Γ point, dipole correction) then relaxed it for up to 12 steps, towards 0.12 eV/Å. Atoms tagged 0 stayed where the potentials put them, and those tagged 2 moved as one body. The undoped stacks' and crystalline oxides' values were calculated beforehand in the DFT code, with the same PAW files. A threshold shift is the vacuum step of a blank, which is the same stack with a layer of HfO₂, less this stack's.", "check_against_measurements": "This method missed its check: for six elements, differences between mean shifts were 0.32 V off, where 0.25 was allowed and predicting no change gives 0.44. That supports a large change's direction, and not its size. The other quantities are unchecked. No measured shift was compared for Be. No measured shift was compared for In.", "limits": "There is no silicon channel, gate metal or fixed charge, and the layer was put at the interface by hand. The potentials have no explicit long-range electrostatics. PET-MAD's energies favour large dipoles more than r²SCAN's do, so it probably exaggerates differences between layers. The slab's free faces can set its gap. The melt's height is fixed by an assumed volume for each oxide, which the added thickness mostly repeats.", "note": "This is one small glass. Its step scatters from glass to glass by 0.6 to 1.2 V, depending on the layer, so only the mean of many is a prediction. A state's shares are as the DFT code divides it among the atoms, and another division would give other shares.", "zero_of_the_shifts": "The blank only adds HfO₂ to HfO₂, which should shift nothing, yet its vacuum step lies 0.26 ± 0.05 V from that of the stack with no layer, for an unknown cause. So the zero of these shifts is unsure by about that much, and those from the blank were mostly more negative than the measured ones.", "threshold_shift_of_all_cells_V": {"mean": 0.143, "standard_error": 0.076, "cells": 128, "mean_from_the_stack_with_no_layer": 0.407}, "r2SCAN": {"vacuum_step_hafnia_less_silica_eV": -1.536, "slab_gap_eV": 4.222, "highest_filled_state_shares": {"Si": 0.03, "O": 0.95, "Hf": 0.01, "In": 0.0, "Be": 0.01}, "lowest_empty_state_shares": {"Si": 0.01, "O": 0.48, "Hf": 0.38, "In": 0.12, "Be": 0.02}, "threshold_shift_V": -0.158, "largest_force_left_eV_per_angstrom": 0.64, "dopants": {"Be": {"effective_coordination_number": 3.26, "oxygen_bond_angstrom": 1.574, "share_of_its_oxygens_on_Si": 0.32, "share_of_its_oxygens_on_Hf": 0.79}, "In": {"effective_coordination_number": 5.14, "oxygen_bond_angstrom": 2.146, "share_of_its_oxygens_on_Si": 0.45, "share_of_its_oxygens_on_Hf": 0.73}}, "Si_O_Si_bridges": 41, "oxygens_on_one_Si": 14, "O_O_bonds": 0}, "structure_from_the_learned_potentials": {"cell_angstrom": [10.5, 10.5, 28.0], "elements": "Si O O O O O Si O O O O O Si Si O Si O O O Si O O O Si O Si Si Si O O Si Si O Si Si Si O O O Si Si O Si O O Si O O O O O Si O Si O O O O Si O Si O Si O O O O O O O O O O O O O O O Hf Hf O O O O O Hf Hf Hf Hf O O O O O O O Hf O Hf Hf O Hf O Hf Hf O O O O O Hf O O O O O O Hf O O O Hf O O Hf Hf O Hf O O Hf O Hf Hf O Hf O O O O O O Hf Hf O In O O Be O O Be Be Be O Be O In Be O O", "tags": "11011111001111111000010010000111011000100000100000101010101000101110011111122212122121211121221121222221222111211212211212111112221221221112221111111111111111111", "positions_angstrom": [[8.431, 2.077, 11.006], [0.769, 2.786, 16.814], [5.498, 1.942, 7.763], [3.974, 9.703, 11.104], [6.974, 1.604, 10.386], [3.776, 7.392, 10.069], [2.49, 6.735, 9.394], [9.794, 0.684, 14.548], [8.62, 5.064, 6.664], [3.021, 6.167, 7.97], [4.274, 9.772, 13.844], [8.291, 3.658, 10.919], [4.877, 8.44, 10.593], [5.485, 2.055, 10.878], [2.767, 0.906, 15.503], [10.307, 8.281, 12.877], [5.704, 7.989, 11.882], [2.45, 4.68, 5.761], [6.457, 4.384, 7.992], [3.416, 8.642, 6.225], [3.221, 0.674, 7.403], [8.088, 5.818, 9.31], [1.993, 8.897, 7.021], [6.089, 3.212, 6.941], [8.874, 7.676, 12.365], [8.752, 9.887, 7.286], [2.376, 6.126, 6.455], [6.188, 8.374, 7.776], [5.011, 3.895, 5.938], [4.205, 1.718, 9.894], [0.885, 5.821, 11.612], [3.941, 0.087, 12.46], [9.232, 0.253, 5.986], [8.359, 5.244, 10.809], [1.147, 4.194, 14.1], [0.744, 7.982, 7.547], [3.233, 3.182, 7.756], [9.786, 8.64, 7.458], [1.177, 7.67, 9.079], [7.53, 5.58, 7.78], [8.826, 3.444, 6.565], [0.48, 1.343, 7.604], [0.002, 1.269, 6.044], [3.533, 9.895, 5.194], [1.916, 5.62, 10.386], [3.462, 3.5, 6.157], [7.404, 2.807, 6.094], [4.726, 8.61, 7.158], [8.807, 0.345, 8.605], [3.287, 2.171, 5.25], [10.475, 9.78, 12.365], [3.953, 1.818, 8.305], [10.213, 8.254, 14.524], [2.821, 0.724, 5.797], [4.434, 9.565, 16.515], [9.991, 2.781, 5.637], [5.431, 3.618, 11.293], [9.069, 2.975, 8.107], [6.164, 4.361, 12.574], [6.768, 6.92, 7.358], [9.789, 1.638, 8.664], [0.836, 6.633, 6.617], [4.233, 0.076, 15.293], [7.237, 9.408, 7.112], [5.259, 1.116, 12.227], [9.876, 1.806, 10.254], [8.611, 1.357, 12.434], [3.229, 7.18, 5.544], [1.272, 0.677, 5.283], [9.874, 5.608, 11.135], [7.805, 2.019, 15.791], [5.961, 8.652, 9.369], [0.798, 5.258, 18.168], [9.023, 5.391, 19.204], [6.019, 10.478, 18.416], [10.1, 5.36, 22.757], [2.043, 5.365, 22.796], [7.611, 3.617, 20.988], [2.44, 1.816, 17.476], [0.895, 0.11, 22.376], [7.61, 9.656, 13.889], [10.137, 3.609, 20.799], [2.044, 8.859, 22.796], [1.178, 2.571, 14.209], [4.844, 5.371, 22.738], [0.022, 0.24, 18.796], [3.475, 8.864, 21.261], [10.158, 3.65, 18.582], [4.538, 4.704, 15.421], [9.55, 0.297, 17.055], [4.846, 1.871, 22.739], [10.15, 4.419, 14.663], [10.137, 7.111, 20.8], [4.886, 7.116, 20.779], [8.94, 1.719, 19.103], [3.939, 1.751, 19.053], [8.728, 5.367, 21.284], [7.008, 6.989, 14.993], [8.727, 1.867, 21.283], [0.895, 7.112, 22.378], [7.613, 7.119, 20.988], [6.136, 0.119, 22.371], [4.844, 8.868, 22.735], [7.569, 0.962, 17.627], [0.896, 3.611, 22.378], [2.357, 0.111, 20.978], [4.885, 3.614, 20.783], [2.328, 4.9, 15.029], [9.031, 7.239, 17.01], [3.615, 5.303, 19.158], [6.137, 3.618, 22.371], [3.802, 3.418, 16.98], [5.027, 5.043, 13.532], [7.284, 5.369, 22.801], [1.086, 2.045, 19.047], [2.359, 3.614, 20.981], [10.1, 8.867, 22.755], [7.136, 7.798, 13.19], [8.861, 3.776, 17.032], [2.046, 1.86, 22.796], [0.98, 7.266, 12.341], [6.137, 7.119, 22.368], [6.125, 5.456, 18.508], [1.842, 10.381, 17.923], [4.684, 6.968, 18.641], [7.266, 6.366, 16.835], [1.456, 7.775, 17.724], [3.476, 1.864, 21.264], [7.287, 1.87, 22.806], [7.609, 0.12, 20.989], [5.016, 3.752, 18.648], [7.284, 8.87, 22.802], [3.475, 5.366, 21.263], [9.818, 2.601, 15.463], [2.356, 7.114, 20.976], [8.727, 8.87, 21.282], [9.497, 8.933, 19.161], [6.557, 2.703, 17.948], [6.392, 4.534, 16.092], [4.884, 0.117, 20.782], [10.104, 1.861, 22.752], [10.135, 0.107, 20.797], [10.147, 7.047, 18.633], [9.004, 9.531, 15.454], [6.977, 3.29, 13.417], [2.022, 6.012, 16.766], [5.292, 1.284, 15.189], [4.094, 6.269, 16.614], [5.895, 9.373, 17.172], [7.269, 9.816, 16.457], [1.375, 4.654, 12.6], [2.153, 1.399, 14.096], [4.897, 0.47, 19.249], [9.748, 0.425, 12.986], [6.177, 7.846, 17.65], [2.455, 8.965, 18.059], [2.654, 0.96, 12.755], [6.895, 1.273, 13.894], [7.332, 3.372, 16.637], [3.603, 8.683, 19.09], [7.168, 5.602, 11.96]]}, "structure_after_r2SCAN": {"cell_angstrom": [10.5, 10.5, 28.0], "elements": "Si O O O O O Si O O O O O Si Si O Si O O O Si O O O Si O Si Si Si O O Si Si O Si Si Si O O O Si Si O Si O O Si O O O O O Si O Si O O O O Si O Si O Si O O O O O O O O O O O O O O O Hf Hf O O O O O Hf Hf Hf Hf O O O O O O O Hf O Hf Hf O Hf O Hf Hf O O O O O Hf O O O O O O Hf O O O Hf O O Hf Hf O Hf O O Hf O Hf Hf O Hf O O O O O O Hf Hf O In O O Be O O Be Be Be O Be O In Be O O", "tags": "11011111001111111000010010000111011000100000100000101010101000101110011111122212122121211121221121222221222111211212211212111112221221221112221111111111111111111", "positions_angstrom": [[8.47, 2.11, 10.983], [0.92, 2.286, 16.863], [5.498, 1.942, 7.763], [4.094, 9.7, 11.124], [7.014, 1.537, 10.415], [3.719, 7.395, 10.096], [2.464, 6.692, 9.401], [10.046, 0.533, 14.43], [8.62, 5.064, 6.664], [3.021, 6.167, 7.97], [4.548, 9.979, 13.886], [8.204, 3.66, 10.737], [4.88, 8.379, 10.595], [5.526, 2.077, 10.814], [2.737, 0.803, 15.442], [10.193, 8.317, 12.486], [5.643, 7.857, 11.904], [2.45, 4.68, 5.761], [6.457, 4.384, 7.992], [3.416, 8.642, 6.225], [3.221, 0.674, 7.403], [8.151, 5.855, 9.29], [1.993, 8.897, 7.021], [6.089, 3.212, 6.941], [8.802, 7.825, 11.752], [8.752, 9.887, 7.286], [2.376, 6.126, 6.455], [6.188, 8.374, 7.776], [5.011, 3.895, 5.938], [4.224, 1.703, 9.888], [0.907, 5.787, 11.645], [4.032, 0.11, 12.446], [9.232, 0.253, 5.986], [8.382, 5.247, 10.78], [1.271, 4.103, 14.211], [0.744, 7.982, 7.547], [3.233, 3.182, 7.756], [9.786, 8.64, 7.458], [1.158, 7.63, 9.078], [7.53, 5.58, 7.78], [8.826, 3.444, 6.565], [0.48, 1.343, 7.604], [0.002, 1.269, 6.044], [3.533, 9.895, 5.194], [1.902, 5.55, 10.39], [3.462, 3.5, 6.157], [7.404, 2.807, 6.094], [4.726, 8.61, 7.158], [8.807, 0.345, 8.605], [3.287, 2.171, 5.25], [10.509, 9.836, 12.133], [3.953, 1.818, 8.305], [9.822, 8.116, 14.109], [2.821, 0.724, 5.797], [4.677, 10.071, 16.586], [9.991, 2.781, 5.637], [5.478, 3.647, 11.186], [9.069, 2.975, 8.107], [6.195, 4.332, 12.509], [6.768, 6.92, 7.358], [9.789, 1.638, 8.664], [0.836, 6.633, 6.617], [4.312, 0.363, 15.25], [7.237, 9.408, 7.112], [5.266, 1.21, 12.2], [9.919, 1.84, 10.242], [8.757, 1.457, 12.431], [3.229, 7.18, 5.544], [1.272, 0.677, 5.283], [9.892, 5.404, 11.288], [7.904, 1.662, 15.604], [5.962, 8.596, 9.381], [0.908, 4.644, 18.304], [9.175, 4.756, 19.315], [6.31, 10.121, 18.548], [10.263, 4.802, 22.824], [2.206, 4.808, 22.863], [7.774, 3.06, 21.055], [2.556, 1.233, 17.593], [1.058, -0.447, 22.444], [7.562, 9.714, 13.696], [10.3, 3.052, 20.866], [2.207, 8.302, 22.863], [1.186, 2.486, 14.045], [5.008, 4.814, 22.805], [0.072, -0.369, 18.797], [3.638, 8.307, 21.328], [10.284, 3.056, 18.69], [4.704, 3.965, 15.337], [9.66, -0.098, 17.021], [5.009, 1.314, 22.806], [10.349, 4.286, 14.966], [10.3, 6.554, 20.867], [5.049, 6.559, 20.846], [9.032, 1.16, 19.192], [4.096, 1.218, 19.153], [8.891, 4.81, 21.351], [7.142, 6.918, 14.749], [8.89, 1.31, 21.351], [1.058, 6.555, 22.445], [7.776, 6.562, 21.055], [6.299, -0.438, 22.438], [5.008, 8.311, 22.802], [7.725, 0.665, 17.616], [1.06, 3.054, 22.446], [2.52, -0.446, 21.045], [5.048, 3.057, 20.85], [2.571, 4.447, 15.152], [8.948, 6.498, 17.105], [3.73, 4.844, 19.205], [6.3, 3.061, 22.438], [3.788, 2.979, 17.206], [5.017, 4.758, 13.563], [7.448, 4.812, 22.868], [1.192, 1.43, 19.104], [2.522, 3.057, 21.048], [10.263, 8.31, 22.823], [7.257, 7.784, 12.978], [8.953, 3.081, 17.16], [2.21, 1.303, 22.863], [0.938, 7.342, 12.1], [6.3, 6.562, 22.435], [6.272, 5.019, 18.554], [1.897, 9.755, 17.943], [4.896, 6.495, 18.683], [7.135, 6.145, 16.534], [1.566, 7.08, 17.838], [3.639, 1.307, 21.331], [7.45, 1.313, 22.873], [7.772, -0.437, 21.056], [5.14, 3.301, 18.728], [7.448, 8.313, 22.869], [3.638, 4.809, 21.331], [10.001, 2.356, 15.486], [2.52, 6.557, 21.044], [8.89, 8.313, 21.349], [9.627, 8.349, 19.172], [6.569, 2.306, 17.772], [6.625, 4.204, 15.968], [5.047, -0.44, 20.85], [10.268, 1.304, 22.819], [10.298, -0.45, 20.864], [10.195, 6.406, 18.629], [8.983, 9.529, 15.198], [7.108, 3.27, 13.259], [2.44, 5.178, 17.159], [5.091, 1.813, 14.971], [4.421, 5.632, 16.684], [5.992, 9.226, 17.173], [7.327, 9.582, 16.377], [1.47, 4.849, 12.823], [2.082, 1.252, 14.047], [5.098, -0.008, 19.339], [9.904, 0.484, 12.851], [6.064, 7.616, 17.497], [2.422, 8.31, 18.231], [2.665, 0.82, 12.734], [6.92, 1.286, 13.743], [7.45, 3.011, 16.581], [3.697, 8.152, 19.131], [7.191, 5.601, 11.948]]}, "run_times": ["melt and quench of 2 cells with the learned potential PET-MAD, 64 runs (161 atoms): 4,097 to 6,039 s each on 4 vCPUs (AMD EPYC).", "r²SCAN relaxation, 128 runs (161 atoms): 120 to 942 s each on 16 vCPUs (AMD EPYC, Intel Xeon).", "HSE06 single point, 4 runs (161 atoms): 430 to 622 s each on 16 vCPUs (AMD EPYC)."]}